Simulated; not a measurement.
{"formula": "Tb3WO6(BO3)", "space_group": "P6_3", "property": "point defect", "of": {"defect": "F on O's site", "site": ["O", "6c", 0.1977, 0.7315, 0.6653]}, "method": {"name": "HSE06 supercell at one k-point, with the atoms held where r²SCAN left them after a search in PBEsol, and corrected for its size", "program": "VASP 6.6.1, with our DFT code for the band gap and the permittivities, and pydefect 0.10.1 for the correction"}, "notes": ["Charges from +1 to −1 were calculated, in a supercell of 84 atoms whose images lie 10.0 Å apart. There, at one mean-value k-point, away from Γ, VASP relaxed twelve defect structures with PBEsol, and then, with r²SCAN, the best at each charge that the defect held. A relaxation stops, often at its first step in the second functional, once it is predicted to gain under 4 meV more in the first or 8 meV in the second, and that gain is counted. One that runs out of steps may have up to 50 meV left. The size correction (after Kumagai and Oba) uses a static permittivity of 14.2 to 15.8 by axis. Of three sites it is on the one that is lowest at a charge of +1, by 0.12 and 0.87 eV in PBEsol. Its other charges were started only there, and on another site its levels may differ.", "Only the nearest neighbours are listed, so longer bonds may be left out.", "In such a compound of W, HSE06's gap may be too wide as well as too narrow, and the levels' depths err with it.", "The remaining notes are on the crystal's structure and ground state.", "Tb is calculated as trivalent, with its 4f electrons held in the core, so their moment and levels are left out. Its PAW file is pslibrary's, regenerated with an added f projector that was set by agreement with VASP.", "Tb's filled 4f level can really lie above the anions' bands, and narrow the gap greatly.", "The gap in r²SCAN is usually too narrow, unless a real 4f level lies inside it.", "The ground state's values with spin–orbit coupling are our DFT code's without it, plus the changes that VASP finds in r²SCAN, since our DFT code can't add it with our PAW files that hold 4f electrons in the core."], "caution": "Some of these results are doubtful; see the notes after them.", "values": {"host_band_gap_eV": 4.86, "stable_charges": [1, 0], "further_charges_may_be_stable": true, "transition_levels": [{"charges": "+1/0", "above_valence_band_eV": 3.92, "below_conduction_band_eV": 0.94}]}, "structure": {"cell": {"a": 8.478, "c": 5.363}, "sites": [["Tb", "6c", 0.0833, 0.358, 0], ["W", "2b", "1/3", "2/3", 0.458], ["B", "2a", 0, 0, 0.3368], ["O", "6c", 0.0523, 0.181, 0.3462], ["O", "6c", 0.1337, 0.619, 0.2245], ["O", "6c", 0.1977, 0.7315, 0.6653]], "relaxed_in": "r²SCAN", "starting_structure": "a calculated one from the Materials Project"}, "ground_state": {"method": "r²SCAN", "program": "our DFT code", "energy_above_hull_meV_per_atom": 3, "magnetic_order_without_4f_moments": "none"}, "notes_on_the_results": {"notes": ["VASP then ran HSE06 on three of the defect's structures and on the perfect cell, with the atoms held. Those are the states that were stable in r²SCAN or might become so, and the hybrid hasn't tested any other charge. The valence-band top is the perfect cell's highest level, moved by r²SCAN's step from its k-point to the true top, and the gap of 4.9 eV is HSE06's by our DFT code. These values leave out spin–orbit coupling, which narrows the ground state's gap by 0.06 eV. The 4f electrons of Tb are held in the core, so any band edge, level or trapping that they would bring is left out.", "As the Fermi level rises through the gap, the defect's charge goes from +1 to 0. (+1/0) lies 3.92 eV above the valence-band top and 0.94 eV below the conduction-band bottom. No negative state was found to be stable in the gap (but no starting structure put a second electron into the first one's distortion).", "Counting from the valence-band top, the study from r²SCAN's energies, in the same gap, has (+1/0) at 3.59 eV. That study's energy at a charge of 0 isn't plain r²SCAN's, whose self-interaction tends to spread a carrier. The trapped electron's energy is taken from its orbital, as calculated in the same structure without that carrier.", "At a charge of +1, it has 1 W at 2.14 Å, 2 Tb at 2.26 to 2.34 Å and 3 O at 2.48 to 2.61 Å, where O had 1 W at 1.87 Å, 2 Tb at 2.26 to 2.29 Å and 3 O at 2.50 to 2.60 Å. At a charge of 0, with one unpaired electron and 83% of the atoms' spin on one W, it has 1 W at 2.16 Å, 2 Tb at 2.23 to 2.32 Å and 3 O at 2.54 to 2.64 Å, where O had 1 W at 1.87 Å, 2 Tb at 2.26 to 2.29 Å and 3 O at 2.50 to 2.75 Å.", "With self-interaction taken out, the study in r²SCAN traps an electron 1.27 eV from the conduction-band bottom, at a charge of 0. Methods can differ by half an eV or more on such a carrier, even on one structure.", "At a charge of −1 the extra electrons spread widely from each of the search's usual starting structures that settled in PBEsol, whose conduction band lies too low. So four distorted starting structures were relaxed again at a k-point where that band lies 0.20 eV higher. None gave a settled structure with those electrons localised in the gap. A DX centre isn't ruled out."], "on_the_method": {"known_error": "Twenty donors' levels were 0.13 eV from measured ones on average, but the eight deeper than 0.1 eV were 0.3 off and the worst 1.2."}}, "run_times": {"this_property": ["Our DFT code, r²SCAN single point (28 atoms, 45 k-points): 21 s on 4 vCPUs (AMD EPYC).", "Our DFT code, HSE06 single point with band energies (28 atoms, 36 k-points, bands at 2 k-points): 3.3 min on 16 vCPUs (Intel Xeon).", "Our DFT code, r²SCAN single point with band energies (28 atoms, 96 k-points, bands at 4 k-points): 22 s on 4 vCPUs (Intel Xeon).", "Our DFT code, r²SCAN DFPT Γ-point phonons, permittivity and Born charges with their ground state (28 atoms, 45 k-points): 39 min on 4 vCPUs (AMD EPYC 9R45).", "pydefect, finite-size charge corrections, 16 runs: 2 to 4 s each on 4 vCPUs, summing to 44 s.", "Its runs, timed or not, include those on the perfect crystal, and the semilocal search for the defect's structures."]}}